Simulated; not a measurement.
{"formula": "C3H5LiO2", "space_group": "P2_1/c", "property": "band gap under pressure", "method": {"name": "r²SCAN+rVV10, from cells of slightly less and more volume with the shape and atoms relaxed, at 0 K", "program": "dft", "known_error": "In our tests of r²SCAN on nine mostly stiff crystals without moments, the gap's dE/d ln V was on average 1.0 eV from the measured one and its dE/dP 7 meV per GPa, though a soft crystal's error per GPa can be many times that."}, "notes": ["Its molecules, chains or layers are only weakly bound to one another, so the modulus, and any slope per GPa, is rough.", "The remaining notes are on the crystal's structure and ground state.", "The gap in r²SCAN+rVV10 is typically 20 to 30% too narrow, by our tests."], "caution": "Some of these results are doubtful; see the notes after them.", "values": {"gap_slope_with_pressure_meV_per_GPa": 24.7, "gap_slope_with_log_volume_eV": -0.34, "least_direct_gap_slope_with_log_volume_eV": -0.34, "hydrostatic_bulk_modulus_GPa": 13.6}, "structure": {"cell": {"a": 9.455, "b": 4.931, "c": 8.365, "beta": 93.25}, "sites": [["Li", "4e", 0.0061, 0.1001, 0.3553], ["H", "4e", 0.2147, 0.1639, 0.133], ["H", "4e", 0.3188, 0.7027, 0.2007], ["H", "4e", 0.3194, 0.1903, 0.9696], ["H", "4e", 0.4268, 0.7276, 0.0368], ["H", "4e", 0.4525, 0.5453, 0.6997], ["C", "4e", 0.1512, 0.5932, 0.4413], ["C", "4e", 0.2675, 0.0424, 0.0439], ["C", "4e", 0.3725, 0.6541, 0.6254], ["O", "4e", 0.0868, 0.0472, 0.833], ["O", "4e", 0.1214, 0.6624, 0.9678]], "relaxed_in": "r²SCAN+rVV10", "starting_structure": "a measured one from the Crystallography Open Database"}, "ground_state": {"method": "r²SCAN+rVV10", "program": "dft", "energy_above_hull_meV_per_atom": 58, "band_gap_eV": 5.68, "magnetic_order": "none"}, "notes_on_the_results": {"notes": ["With 2% less and more volume (steps of 0.02 in ln V), and the shape and atoms relaxed, the pressure changes by +0.29 and −0.25 GPa, which is a bulk modulus of 13.6 GPa. Each 1% of volume changes a by 0.33%, b by 0.15% and c by 0.52%, and the angles too.", "The r²SCAN+rVV10 gap changes by +7 meV when squeezed and by −6 meV when stretched, so dE/d ln V is −0.34 eV and dE/dP is 24.7 meV per GPa.", "The gap stays direct, so the least direct gap has nearly the same slope.", "A slope of under 1 eV in the volume is within the method's error, so even its sign is unsure.", "The remaining notes are on the crystal's structure and ground state.", "Its volume ends 5% smaller than in the measured structure from which it began. The calculation leaves out thermal and zero-point expansion."]}, "run_times": {"this_property": ["r²SCAN+rVV10 relaxation in a fixed cell, 9 runs (44 atoms, 96 k-points): from 14 s (1 step) to 34 s (6 steps) on 16 vCPUs (AMD EPYC), summing to 4.1 min.", "r²SCAN+rVV10 single point with band energies, 3 runs (44 atoms, 24 k-points): from 9 s (bands at 34 k-points) to 14 s (bands at 56 k-points) on 16 vCPUs (AMD EPYC), summing to 35 s.", "Together these used 75 vCPU-minutes."]}}